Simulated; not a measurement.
{"what": "The passage of one N₂ molecule from the gas through monolayer h-BN with a triangular 16-atom hole (ten B and six N) whose 12 rim atoms are replaced by O.", "series": ["Gases through monolayer h-BN with a triangular 16-atom hole (ten B and six N) whose 12 rim atoms are replaced by O (the gas changes)", "N₂ through openings in monolayer h-BN (the opening changes)"], "method": "Plane-wave PAW DFT in VASP 6.6.1, with Gaussian smearing of 0.01 eV, and a correction of the energy for the cell's dipole. Structures, and every value that names no other method, are from r²SCAN+rVV10 on Γ alone, at its own lattice constant. Structures, paths and vibrations are on quicker settings (450 eV, coarser grids and softer datasets), and the values under energies are single points at 500 eV. At each minimum and top the next lower total moment was tried too. So was the next higher, if the free guest and the empty sheet have that much, if moments were opposed, or if the gap for turning a spin was under 1.2 eV. Where a low-lying state had two or more unpaired electrons on separate atoms, one start with those opposed was tried as well. The values of HSE06+D3(BJ), rev-vdW-DF2, RPBE+D3(0) are single points at those structures, from r²SCAN+rVV10's lowest spin state and any of another total within 0.4 eV, and not their own minima or saddles. D3 is added by the library dftd3, with no three-body term. The periodic cell is neutral, with one guest, and the sheet free-standing, with no substrate or field. Spin is collinear, with no spin–orbit coupling. Energies are static, with no zero-point or thermal terms, except where they say so.", "search": "The learned potential PET-MAD-S 1.6 proposed the structures. It relaxed the gas from 36 random places and turns within the sheet, each at a fixed height and within 4.0 Å of the defect's middle, and from ten above it. From 2 of the lowest of those in which the gas and the sheet stayed whole, it pulled the gas out to both sides, which gave 2 whole ways through. r²SCAN+rVV10 followed the lowest from end to end, by our own optimiser: each image was relaxed across the path, with a spring to its proposed place, and the saddles of any highest humps were then converged with no spring. A saddle's order was tested only in the gas's own vibrations. Minima were relaxed in r²SCAN+rVV10 with every atom free and the cell fixed. No way was tried on which the gas comes out in pieces or changes atoms with the sheet, and reactions weren't searched for, so a lower route or minimum may exist.", "lab_check": "This kind missed four of its five marks against measurements, in r²SCAN+rVV10, one of them only for want of two rates. The barriers out of bilayer silica's cage for Ar, Kr and Xe are 1% under, 11% over and 22% over those that we infer from release temperatures on Ru (Zhong et al., Adv. Funct. Mater. 29, 1806583), so their rise from Ar to Xe is 57% too steep. Ten wells on graphene are 19% deeper in all than values scaled from graphite's, and neon's twice as deep. Three wells' heights are within 4%. Of twelve measured limits on rates through perfect sheets, ten are met, and for two we have no rate. We found no measured barrier for a known vacancy, boundary or hole, so those are unchecked.", "known_errors": "The search can miss a lower path or minimum. Eight random cases were searched again, harder and from another seed: seven gave the same within 2 meV, and one a top 16% higher. In cells 1.8 times as large, three cases on graphene and h-BN had tops and wells within 7%. The other functionals are at the main one's lattice constant, so part of their spread is strain. In graphene and h-BN, RPBE gains about 0.8 eV for each Å by which the sheet's bonds lengthen in all, which can be most of a low barrier, and rev-vdW-DF2 a third of that. On the chalcogenides that turns the relaxations' noise into up to 0.01 eV, or all of helium's well. ", "definitions": "Energies count from the free, relaxed gas and the empty sheet, unless they say otherwise. The path runs from above the sheet to below it. A height is that of the gas's centre of mass over the sheet's middle plane, as that lies about the opening. A well is a minimum in which the gas is whole, and none of its atoms lies within 1.2 times their covalent radii's sum of one of the sheet's. A minimum that fails that test counts as bonded, but for a noble gas's. The energy that is simply called the well's is that of the lowest before the path's first hump, or where the faces are alike or, as here, a flat sheet buckles by under 0.3 Å, of any deeper one after its last, whose mirror image would come first. One within the opening is any between the first and last humps, and can lie outside the sheet. The contacts are the shortest, and the tightest for the atoms' covalent radii, and needn't be whole shells. An element's widening is the mean move, away from the gas and within the sheet's plane, of its atom that is nearest to the gas and any up to 0.3 Å further. A tilt is the angle of the molecule's axis from the upward normal.", "empty_sheet": {"cell": "B54O12N46", "lattice_constant_A": 2.498, "faces_are_alike": false, "widest_straight_channel_radius_to_the_nuclei_A": 3.88, "buckling_A": 0.17, "cell_moment_muB": 0, "gap_between_the_cells_levels_at_Γ_eV": {"r²SCAN+rVV10": 5.56, "HSE06+D3(BJ)": 6.05}, "about": "This is the lowest form that was found from starts near the plain cut. One whose atoms have hopped to other sites could be lower.", "largest_move_as_the_opening_relaxed_A": 0.14}, "free_gas": {"bonds_A": ["N–N 1.098"], "moment_muB": 0}, "outcome": "In r²SCAN+rVV10 the path's images show no hump of over 0.02 eV, so no saddle was climbed.", "energies": {"well_over_the_free_gas_eV": {"r²SCAN+rVV10": -0.116, "HSE06+D3(BJ)": -0.115, "rev-vdW-DF2": -0.119, "RPBE+D3(0)": -0.143}}, "agreement": {"well_over_the_free_gas": "The 4 functionals span 0.028 eV (24% of r²SCAN+rVV10's value), and agree on the sign."}, "well": {"height_A": -0.01, "from_the_axis_A": 0.57, "tilt_degrees": 0, "own_bonds_A": ["N–N 1.098"], "closest_contacts_A": ["N to O 3.52", "N to O 3.52", "N to O 3.52", "N to O 3.52", "N to O 3.85", "N to O 3.85"], "bader_charge_e": 0.0, "largest_move_of_a_sheet_atom_A": 0.04, "cell_moment_muB": 0, "gap_between_the_cells_levels_at_Γ_eV": {"r²SCAN+rVV10": 5.56, "HSE06+D3(BJ)": 6.05}}, "path": {"about": "In r²SCAN+rVV10 on the quicker settings, with the smearing's entropy. Here energies count from the first image, in which the gas is already near the sheet, at about -0.03 eV from the free gas. The images include the saddles that were climbed. The others are only roughly relaxed, on springs, and can lie a few per cent over those. Of two humps that mirror each other only one was climbed.", "images_height_A": [3.35, 2.71, 2.06, 1.5, 0.97, 0.46, 0.0, -0.37, -0.75, -0.82, -0.38, -0.13, -0.62, -0.39, -0.05, 0.27, -0.3, -0.71, -1.16, -1.63, -2.1, -2.72, -3.36], "images_eV": [0.0, -0.02, -0.04, -0.05, -0.07, -0.08, -0.08, -0.07, -0.06, -0.06, -0.08, -0.08, -0.08, -0.08, -0.08, -0.08, -0.08, -0.06, -0.05, -0.04, -0.04, -0.02, 0.0], "images_tilt_degrees": [42, 42, 43, 38, 30, 13, 15, 22, 21, 15, 13, 7, 4, 22, 21, 19, 13, 14, 21, 28, 35, 36, 36]}, "structures": {"about": "Cartesian positions in Å, from r²SCAN+rVV10, of the guest and then of 30 of the sheet's atoms about its way.", "cell": [[19.986, 0.0, 0.0], [-9.993, 17.309, 0.0], [0.0, 0.0, 14.0]], "empty": ["B -2.45 4.35 -0.03", "O -1.22 3.69 -0.04", "N -2.48 5.79 0.01", "B 2.54 -4.30 -0.05", "N 3.77 -5.04 -0.01", "O 2.58 -2.90 -0.06", "O 3.81 -0.78 -0.06", "B 0.00 4.35 -0.02", "O 1.22 3.69 -0.04", "N 0.00 5.79 0.02", "B 3.76 -2.17 -0.04", "N 5.01 -2.89 0.01", "B 4.99 -0.05 -0.04", "N 6.25 -0.75 0.00", "O 5.03 1.33 -0.06", "B 2.45 4.35 -0.03", "O 3.66 3.69 -0.05", "N 2.48 5.79 0.00", "B 6.19 2.09 -0.05", "B 4.91 4.31 -0.05", "N -5.01 -2.89 0.03", "B -4.99 -0.05 -0.02", "O -3.81 -0.78 -0.04", "O -5.03 1.33 -0.04", "B -2.54 -4.30 -0.03", "O -1.36 -5.02 -0.05", "B -3.76 -2.17 -0.02", "O -2.58 -2.90 -0.04", "O -3.66 3.69 -0.05", "O 1.36 -5.02 -0.07"], "well": ["N 0.49 0.29 -0.61", "N 0.50 0.28 0.49", "B -2.45 4.35 -0.04", "O -1.22 3.69 -0.06", "N -2.48 5.79 0.01", "B 2.54 -4.30 -0.05", "N 3.77 -5.04 0.00", "O 2.58 -2.90 -0.07", "O 3.81 -0.78 -0.07", "B 0.00 4.35 -0.03", "O 1.22 3.69 -0.06", "N 0.00 5.79 0.03", "B 3.76 -2.17 -0.04", "N 5.01 -2.89 0.02", "B 4.99 -0.05 -0.05", "N 6.25 -0.75 0.00", "O 5.03 1.33 -0.08", "B 2.45 4.35 -0.04", "O 3.66 3.69 -0.07", "N 2.48 5.79 0.01", "B 6.19 2.09 -0.07", "B 4.91 4.31 -0.07", "N -5.01 -2.89 0.03", "B -4.99 -0.05 -0.04", "O -3.81 -0.78 -0.06", "O -5.03 1.33 -0.07", "B -2.54 -4.30 -0.04", "O -1.36 -5.02 -0.07", "B -3.76 -2.17 -0.03", "O -2.58 -2.90 -0.06", "O -3.66 3.69 -0.07", "O 1.36 -5.02 -0.08"]}, "run_times": ["r²SCAN+rVV10 relaxations of the perfect sheet's unit in VASP, at eight lattice constants (2 atoms): 412 s on 8 vCPUs (AMD EPYC).", "starting structures, relaxed by the learned potential PET-MAD-S 1.6, 2 runs (112 atoms): 98 to 314 s each on 4 vCPUs (AMD EPYC).", "r²SCAN+rVV10 relaxation in VASP, with any trials of other spin states, 6 runs (112 to 114 atoms): 2,591 to 11,978 s each on 16 vCPUs (AMD EPYC, Intel Xeon).", "r²SCAN+rVV10 relaxation in VASP, with any trials of other spin states (2 atoms): 235 s on 8 vCPUs (AMD EPYC).", "a search for resting places and paths, by the learned potential PET-MAD-S 1.6 (114 atoms): 1,391 s on 8 vCPUs (Intel Xeon).", "r²SCAN+rVV10 relaxation of one image across its path, in VASP, 23 runs (114 atoms): 401 to 1,971 s each on 16 vCPUs (AMD EPYC, Intel Xeon).", "single points in VASP, with any trials of other spin states, by r²SCAN+rVV10, rev-vdW-DF2, RPBE+D3(0), 2 runs (112 to 114 atoms): 1,114 to 1,677 s each on 16 vCPUs (AMD EPYC).", "single points in VASP, with any trials of other spin states, by r²SCAN+rVV10, HSE06+D3(BJ), 2 runs (112 to 114 atoms): 1,352 to 1,811 s each on 32 vCPUs (AMD EPYC, Intel Xeon).", "the guest's vibrations by finite differences, in r²SCAN+rVV10, in VASP (2 atoms): 489 s on 8 vCPUs (AMD EPYC).", "single points in VASP, with any trials of other spin states, by r²SCAN+rVV10, rev-vdW-DF2, RPBE+D3(0) (2 atoms): 225 s on 8 vCPUs (AMD EPYC).", "single points in VASP, with any trials of other spin states, by r²SCAN+rVV10, HSE06+D3(BJ) (2 atoms): 182 s on 8 vCPUs (AMD EPYC).", "single points in VASP, with any trials of other spin states, by r²SCAN+rVV10 (2 atoms): 56 s on 8 vCPUs (AMD EPYC)."]}